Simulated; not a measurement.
{"subject": "A step of wet etching: the Si–H bond of Si–H on the dimer of a nine-atom cage cut from Si(100) and capped with H, attacked in water by water, with 3 further water molecules", "context": "The cluster is a free molecule that stands for one site of silicon, with no lattice to hold it. The etchant is met in rinses and every aqueous bath. Clusters and etchants are crossed systematically, so this needn't be a workable etch, and one step's rate isn't a film's etch rate.", "cluster_smiles": "[SiH2]1[SiH]2[SiH2][SiH]3[SiH2][SiH]1[SiH2][Si:1]3([H:2])[SiH2]2", "etchant_smiles": "[OH2:3]", "numbered_atoms": "1 is the centre, 2 leaves it, and 3 or an atom like it attacks. Protons on N, O, S and halogens are free to move, so the names are of the starting forms.", "total_charge": 0, "method": {"search": "A learned potential (OrbMol-v2), with a correction for the solvent that we fitted to DFT, searched at random for the complexes, intermediates and saddles, with protons passing directly or by way of the other molecules. It kept only paths on which the named etchant breaks the named bond, though a water may bind the centre too, and which leave the cluster's other bonds whole. So an attack by another of the molecules, on another bond or on a capping group may be faster. Most of that search ran on a quicker network that we taught to copy the potential, which then refined the lowest. All structures are closed shells, so no path by way of radicals, or of the solid's own electrons and holes, was searched.", "structures_and_vibrations": "B3LYP-D4 in PySCF, in a C-PCM continuum of water with SMD's radii (but at least 2 Å for metals), then converged the lowest candidates, followed each saddle downhill to both its ends by relaxations in short steps, and gave the vibrations, by differences of its forces. Its basis is def2-SVP on H to F, and def2-TZVP on heavier atoms without the main groups' f functions, with diffuse functions on N, chalcogens and halogens. Every structure, vibration and energy here is from DFT or beyond. ", "energies": "Final energies are single points by PySCF, in the def2-TZVPD basis with density fitting, in SMD's continuum of water at 25 °C, with SMD18's radii for Br and I and at least 2 Å for each metal. Elements past Kr have def2's scalar-relativistic core potentials, and there is no other relativity, no spin–orbit coupling and no counterpoise correction. The second continuum is C-PCM, with 1.2 times the van der Waals radii (1.32 Å for H, and at least 2.4 Å for metals) and no surface tensions. The values in a vacuum are on the same structures. There most ions with two or more negative charges don't bind their last electrons, which only the basis holds in. CCSD(T) is a composite estimate of its basis limit in a vacuum, with ωB97M-V's solvation energy added: Hartree–Fock in quadruple zeta, MP2's correlation extrapolated from triple and quadruple zeta (both by PySCF), and Psi4's DLPNO-CCSD(T) less its local MP2 in triple zeta, with its normal cut-offs, but for a tight one on pairs and looser ones on triples. The bases are jun-cc-pV(n+d)Z for H, B to F and Al to Cl, cc-pwCVnZ for the d block, and aug-cc-pwCVnZ less its highest diffuse shell for the heavier p block, with core potentials from Cu on. The d block's outer cores and the heavier p block's d shells are correlated, and other cores are frozen. On 14 small reactions of ours, the local approximation was 0.014 eV (0.6% of their mean size) from canonical CCSD(T) on average, and at most 0.04 eV (3%), and bound every complex a little too weakly.", "charges_and_bond_orders": "Charges, Wiberg's bond orders (both in intrinsic atomic orbitals) and frontier levels are ωB97M-V's in SMD. Atoms are numbered by their lines in that point's own structure, and angles are in degrees.", "free_energies": "A free energy adds to each method's energy the zero-point and thermal terms of a rigid rotor and harmonic oscillator, with Grimme's free-rotor entropy for soft modes, at 1 mol/L. Each state is the lowest arrangement that was found for it, with no symmetry number or entropy of conformers, so values are for one bond. Changes of conformer and of hydrogen bonds, the moves of protons away from an intermediate's centre or within the reactants' and products' complexes, and a metal's uptake of water are all taken to be fast.", "barriers_and_rates": "The barrier is the largest rise in free energy along the path, from the separate reactants, their complex, or any intermediate that is reached before that rise's top. B3LYP-D4, with estimated thermal terms, judges which minima off the path are so reached. But where such a minimum seemed deep enough to raise the barrier, and its way in lay within about 30 kJ/mol of that top, ωB97M-V at 25 °C settles it for all methods. Every method's barrier is along the path that is lowest by ωB97M-V, which needn't be its own lowest. Rates are Eyring's, with no tunnelling or recrossing. The continuum is that of pure water at 25 °C at every temperature, which is a rough stand-in for a hot or concentrated bath, and its own entropy is counted in the energy. Bringing molecules together costs a gas's entropy here, so a barrier from the separate reactants probably grows too fast with temperature, by roughly 15 kJ/mol in 100 K, and these rates give no reliable activation energy."}, "known_errors": "These calculations missed their check against measurements, in every method. On 31 measured rates of molecules in water, ωB97M-V's barriers are 13 kJ/mol (17%) off on average, which is over a hundredfold in rate. It orders 49 of 53 clearly different pairs of molecules' rates rightly, but its differences are about as far off as the measured ones are large. Against 19 etch rates of Si, Ge and their compounds, each taken as one site's barrier, it's 27 kJ/mol (30%) off, and orders only 16 of 21 clear pairs rightly, so it doesn't predict selectivities. Its 22 activation energies are 30 kJ/mol (51%) too low on average. No molecule tested an oxidation, fluoride's attack on Si, or any bond of Si or Ge but Si–O, and nothing tested HfO₂, ZrO₂, a low-k film or any III–V compound but AlN. For Si–Si and Si–H bonds, ωB97M-V's barriers are 4 kJ/mol (5%) off on average against five etch rates of silicon, in baths with no oxidant. In our own tests, three new searches in place of the one, with an earlier and less thorough way of following them up, moved 102 barriers by 4 kJ/mol (6%) on average, 13 of them by over 10, and by at most 26. Converging and vibrating the structures again in a triple-zeta basis on every atom moved 21 smaller cases' barriers by 1.2 kJ/mol (1.4%) on average, and by at most 4. The forces leave out the grid's response. Adding it, on a finer grid, moved 34 structures' free energies by 0.3 kJ/mol on average (0.4% of a typical barrier), and by at most 3.", "separate_reactants": {"about": "The zero of every level is the cluster alone at 1 mol/L, and the etchant together with its waters at 13.8 mol/L, which is pure water's 55.3 shared among such clusters, each in the continuum.", "cluster": {"centre": "Si8", "centre's_charge": 0.04, "centre's_neighbours": [{"atoms": "Si8–H21", "group": "H, which leaves", "length_ang": 1.489, "bond_order": 0.96, "charge": -0.08}, {"atoms": "Si8–Si4", "group": "SiH(Si)(Si)", "length_ang": 2.376, "bond_order": 0.98, "charge": 0.05, "angle_from_the_leaving_atom": 114}, {"atoms": "Si8–Si7", "group": "SiH₂(Si)", "length_ang": 2.353, "bond_order": 0.99, "charge": 0.24, "angle_from_the_leaving_atom": 114}, {"atoms": "Si8–Si9", "group": "SiH₂(Si)", "length_ang": 2.353, "bond_order": 0.99, "charge": 0.24, "angle_from_the_leaving_atom": 114}], "highest_filled_eV": -8.945, "lowest_empty_eV": 0.28}, "etchant_with_its_waters": {"molecules": "4 H₂O", "highest_filled_eV": -11.552}}, "mechanism": "associative: the centre takes a new group, and the bond breaks afterwards", "lowest_path_found": [{"point": "the reactants' complex", "molecules": "Si₉H₁₄ + 4 H₂O", "free_energy_at_25_C_kJ_per_mol": {"ωB97M-V": 20.6, "PBE0-D3(BJ)": 20.5, "r²SCAN-D4": 21.0, "LC-ωPBE-D3(BJ)": 19.8, "ωB97M-V in C-PCM": 27.1}, "energy_without_thermal_terms_by_ωB97M-V_kJ_per_mol": -21.6, "centre": "Si8", "centre's_charge": 0.04, "centre's_neighbours": [{"atoms": "Si8–H9", "group": "H, which leaves", "length_ang": 1.488, "bond_order": 0.96, "charge": -0.08}, {"atoms": "Si8–Si4", "group": "SiH(Si)(Si)", "length_ang": 2.375, "bond_order": 0.98, "charge": 0.05, "angle_from_the_leaving_atom": 114}, {"atoms": "Si8–Si7", "group": "SiH₂(Si)", "length_ang": 2.354, "bond_order": 0.99, "charge": 0.24, "angle_from_the_leaving_atom": 114}, {"atoms": "Si8–Si10", "group": "SiH₂(Si)", "length_ang": 2.353, "bond_order": 0.99, "charge": 0.24, "angle_from_the_leaving_atom": 114}]}, {"point": "saddle 1", "what": "Between the two ends of its descents, Si8–O11 forms, H30 moves from O11 to O12 and H35 moves from O12 to O14.", "unstable_mode_per_cm": "410i", "that_mode_mostly_changes": ["O12–H35", "O14–H35"], "free_energy_at_25_C_kJ_per_mol": {"ωB97M-V": 116.5, "PBE0-D3(BJ)": 107.4, "r²SCAN-D4": 101.0, "LC-ωPBE-D3(BJ)": 120.1, "ωB97M-V in C-PCM": 127.3}, "energy_without_thermal_terms_by_ωB97M-V_kJ_per_mol": 71.3, "note": "By ωB97M-V, with the thermal terms, it lies under a neighbouring minimum, and so is no barrier from that side.", "centre": "Si8", "centre's_charge": 0.38, "centre's_neighbours": [{"atoms": "Si8–H9", "group": "H, which leaves", "length_ang": 1.496, "bond_order": 0.89, "charge": -0.14}, {"atoms": "Si8–Si4", "group": "SiH(Si)(Si)", "length_ang": 2.379, "bond_order": 0.94, "charge": 0.01, "angle_from_the_leaving_atom": 124}, {"atoms": "Si8–Si7", "group": "SiH₂(Si)", "length_ang": 2.527, "bond_order": 0.74, "charge": 0.04, "angle_from_the_leaving_atom": 88}, {"atoms": "Si8–Si10", "group": "SiH₂(Si)", "length_ang": 2.355, "bond_order": 0.95, "charge": 0.19, "angle_from_the_leaving_atom": 127}, {"atoms": "Si8–O11", "group": "OH", "length_ang": 1.934, "bond_order": 0.34, "charge": -0.86, "hydrogen_bonds_accepted": 2, "angle_from_the_leaving_atom": 88}], "other_changing_bonds": [{"atoms": "O11–H30", "length_ang": 1.558, "bond_order": 0.19}, {"atoms": "O12–H30", "length_ang": 1.028, "bond_order": 0.66}, {"atoms": "O12–H35", "length_ang": 1.277, "bond_order": 0.36}, {"atoms": "O14–H35", "length_ang": 1.152, "bond_order": 0.48}]}, {"point": "intermediate 1", "what": "an adduct", "molecules": "Si₉H₁₅O⁻ + H₃O⁺ + 2 H₂O", "free_energy_at_25_C_kJ_per_mol": {"ωB97M-V": 118.2, "PBE0-D3(BJ)": 110.0, "r²SCAN-D4": 104.2, "LC-ωPBE-D3(BJ)": 123.1, "ωB97M-V in C-PCM": 129.9}, "energy_without_thermal_terms_by_ωB97M-V_kJ_per_mol": 69.5, "centre": "Si8", "centre's_charge": 0.39, "centre's_neighbours": [{"atoms": "Si8–H9", "group": "H, which leaves", "length_ang": 1.497, "bond_order": 0.89, "charge": -0.15}, {"atoms": "Si8–Si4", "group": "SiH(Si)(Si)", "length_ang": 2.379, "bond_order": 0.93, "charge": 0.01, "angle_from_the_leaving_atom": 124}, {"atoms": "Si8–Si7", "group": "SiH₂(Si)", "length_ang": 2.542, "bond_order": 0.72, "charge": 0.03, "angle_from_the_leaving_atom": 87}, {"atoms": "Si8–Si10", "group": "SiH₂(Si)", "length_ang": 2.355, "bond_order": 0.95, "charge": 0.19, "angle_from_the_leaving_atom": 127}, {"atoms": "Si8–O11", "group": "OH", "length_ang": 1.909, "bond_order": 0.36, "charge": -0.86, "hydrogen_bonds_accepted": 2, "angle_from_the_leaving_atom": 89}]}, {"point": "saddle 2", "what": "Between the two ends of its descents, Si8–H9 breaks, H28 moves from O11 to O12 and H30 moves from O12 to H9.", "unstable_mode_per_cm": "679i", "that_mode_mostly_changes": ["H9–H30", "Si8–H9", "O12–H30"], "free_energy_at_25_C_kJ_per_mol": {"ωB97M-V": 138.6, "PBE0-D3(BJ)": 124.2, "r²SCAN-D4": 114.9, "LC-ωPBE-D3(BJ)": 140.4, "ωB97M-V in C-PCM": 149.7}, "energy_without_thermal_terms_by_ωB97M-V_kJ_per_mol": 100.9, "centre": "Si8", "centre's_charge": 0.53, "centre's_neighbours": [{"atoms": "Si8–H9", "group": "H, which leaves", "length_ang": 1.743, "bond_order": 0.42, "charge": -0.31}, {"atoms": "Si8–Si4", "group": "SiH(Si)(Si)", "length_ang": 2.38, "bond_order": 0.91, "charge": 0.01, "angle_from_the_leaving_atom": 84}, {"atoms": "Si8–Si7", "group": "SiH₂(Si)", "length_ang": 2.453, "bond_order": 0.76, "charge": 0.08, "angle_from_the_leaving_atom": 175}, {"atoms": "Si8–Si10", "group": "SiH₂(Si)", "length_ang": 2.37, "bond_order": 0.92, "charge": 0.17, "angle_from_the_leaving_atom": 88}, {"atoms": "Si8–O14", "group": "OH", "length_ang": 1.72, "bond_order": 0.64, "charge": -0.87, "hydrogen_bonds_accepted": 1, "angle_from_the_leaving_atom": 85}], "other_changing_bonds": [{"atoms": "H9–H30", "length_ang": 1.164, "bond_order": 0.25}, {"atoms": "O11–H28", "length_ang": 1.456, "bond_order": 0.23}, {"atoms": "O12–H28", "length_ang": 1.057, "bond_order": 0.6}, {"atoms": "O12–H30", "length_ang": 1.102, "bond_order": 0.55}]}, {"point": "the products' complex", "molecules": "Si₉H₁₄O + H₂ + 3 H₂O", "free_energy_at_25_C_kJ_per_mol": {"ωB97M-V": -20.8, "PBE0-D3(BJ)": -16.8, "r²SCAN-D4": -25.1, "LC-ωPBE-D3(BJ)": -18.3, "ωB97M-V in C-PCM": -20.8}, "energy_without_thermal_terms_by_ωB97M-V_kJ_per_mol": -43.5, "centre": "Si8", "centre's_charge": 0.55, "centre's_neighbours": [{"atoms": "Si8–H9", "group": "H₂, which leaves", "length_ang": 4.801, "bond_order": 0, "charge": 0.01}, {"atoms": "Si8–Si4", "group": "SiH(Si)(Si)", "length_ang": 2.385, "bond_order": 0.92, "charge": -0.01}, {"atoms": "Si8–Si7", "group": "SiH₂(Si)", "length_ang": 2.353, "bond_order": 0.97, "charge": 0.21}, {"atoms": "Si8–Si10", "group": "SiH₂(Si)", "length_ang": 2.357, "bond_order": 0.95, "charge": 0.2}, {"atoms": "Si8–O11", "group": "OH", "length_ang": 1.67, "bond_order": 0.76, "charge": -0.88, "hydrogen_bonds_accepted": 1}], "imaginary_modes_counted_as_real_per_cm": ["20i"]}], "barrier": {"at_25_C_kJ_per_mol": {"ωB97M-V": 138.6, "PBE0-D3(BJ)": 124.2, "r²SCAN-D4": 114.9, "LC-ωPBE-D3(BJ)": 140.4, "ωB97M-V in C-PCM": 149.7}, "range_over_the_methods_kJ_per_mol": 34.8, "that_range_as_percent_of_ωB97M-V's_barrier": 25, "by_ωB97M-V_it_runs": "from the separate reactants to saddle 2", "its_parts_by_ωB97M-V_kJ_per_mol": {"energy_in_a_vacuum": 136.5, "the_continuum": -35.5, "zero_point_energy": -9.3, "thermal_enthalpy": -1.2, "minus_T_times_entropy": 48.2}, "the_same_rise_by_the_structures'_B3LYP-D4_kJ_per_mol": 150.4}, "rates": [{"celsius": 25, "barrier_by_ωB97M-V_kJ_per_mol": 138.6, "log10_of_the_rate_per_second_in_pure_water": {"ωB97M-V": -11.5, "PBE0-D3(BJ)": -9.0, "r²SCAN-D4": -7.3, "LC-ωPBE-D3(BJ)": -11.8, "ωB97M-V in C-PCM": -13.4}}, {"celsius": 80, "barrier_by_ωB97M-V_kJ_per_mol": 148.3, "log10_of_the_rate_per_second_in_pure_water": {"ωB97M-V": -9.1, "PBE0-D3(BJ)": -6.9, "r²SCAN-D4": -5.6, "LC-ωPBE-D3(BJ)": -9.3, "ωB97M-V in C-PCM": -10.7}}, {"celsius": 160, "barrier_by_ωB97M-V_kJ_per_mol": 162.5, "log10_of_the_rate_per_second_in_pure_water": {"ωB97M-V": -6.6, "PBE0-D3(BJ)": -4.9, "r²SCAN-D4": -3.8, "LC-ωPBE-D3(BJ)": -6.9, "ωB97M-V in C-PCM": -8.0}}], "net_reaction": {"about": "That bond's reaction with the neutral reagent, between separate molecules in the continuum with no explicit water, each at 1 mol/L but for water, which is pure. Against eight measured equilibria, ωB97M-V's net reactions are 28 kJ/mol (109%) too favourable for the four in which HF replaces a borate's OH, and 6 (47%) off on average for the rest.", "smiles": "O + [SiH2]1[SiH]2[SiH2][SiH]3[SiH2][SiH]1[SiH2][SiH]3[SiH2]2 >> O[Si]12[SiH2][SiH]3[SiH2][SiH]([SiH2][SiH]1[SiH2]3)[SiH2]2 + [H][H]", "free_energy_at_25_C_kJ_per_mol": {"ωB97M-V": -37.0, "PBE0-D3(BJ)": -30.8, "r²SCAN-D4": -42.4, "LC-ωPBE-D3(BJ)": -33.1, "CCSD(T)": -34.0, "ωB97M-V in C-PCM": -44.4}, "energy_without_thermal_terms_by_ωB97M-V_kJ_per_mol": -24.1}, "other_saddles_or_held_points": {"about": "These are the structures' own B3LYP-D4 energies, with no thermal terms, above the reactants' complex. None is on the paths above.", "list": [{"between": ["the reactants' complex", "the products' complex"], "is_a_saddle": true, "energy_kJ_per_mol": 139.2, "changing_bonds_ang": ["Si–H 1.66", "H–H 1.23", "O–H 1.42", "O–H 1.07", "O–H 1.07"]}]}, "starts_in_the_search": 9173, "series": ["Si–H on cages cut from silicon, in which what changes is the site", "Si–H on the dimer of a nine-atom cage cut from Si(100) and capped with H with each etchant"], "structures_ang": {"the separate cluster": ["Si 0.179 0.973 -2.211", "Si -1.474 -0.580 -1.582", "Si -2.588 0.202 0.332", "Si -0.836 0.200 1.903", "Si 0.384 2.157 1.434", "Si 1.636 1.467 -0.430", "Si 2.528 -0.532 0.420", "Si 0.584 -1.581 1.232", "Si -0.446 -2.489 -0.679", "H 0.963 0.425 -3.353", "H -0.476 2.228 -2.677", "H -2.379 -0.870 -2.729", "H -3.673 -0.747 0.709", "H -3.185 1.555 0.165", "H -1.294 0.101 3.315", "H 1.299 2.521 2.551", "H -0.507 3.316 1.160", "H 2.668 2.452 -0.860", "H 3.221 -1.360 -0.605", "H 3.495 -0.233 1.513", "H 0.843 -2.577 2.307", "H 0.540 -3.127 -1.593", "H -1.480 -3.500 -0.323"], "the reactants' complex": ["Si -0.522 -3.311 -1.929", "Si -0.013 -2.372 0.169", "Si 2.069 -1.295 0.039", "Si 1.591 0.418 -1.502", "Si 1.676 -0.649 -3.598", "Si -0.421 -1.707 -3.649", "Si -1.785 0.124 -3.098", "Si -0.704 0.927 -1.168", "H -0.968 2.364 -0.888", "Si -1.422 -0.529 0.534", "O -1.428 1.491 4.375", "O 1.076 0.497 3.802", "O -1.255 3.224 2.243", "O 1.309 2.346 1.795", "H -1.889 -3.903 -1.887", "H 0.435 -4.413 -2.227", "H -0.090 -3.411 1.234", "H 2.460 -0.766 1.375", "H 3.159 -2.184 -0.448", "H 2.491 1.598 -1.396", "H 2.823 -1.592 -3.700", "H 1.775 0.330 -4.717", "H -0.751 -2.332 -4.960", "H -1.761 1.120 -4.206", "H -3.202 -0.245 -2.834", "H -1.201 0.027 1.893", "H -2.865 -0.863 0.393", "H -0.538 1.076 4.250", "H -1.385 1.929 5.239", "H 1.041 -0.377 3.384", "H 1.248 1.127 3.058", "H -1.418 2.624 3.014", "H -1.858 2.916 1.549", "H 0.404 2.736 1.883", "H 1.921 3.074 1.977"], "saddle 1": ["Si 0.847 -2.985 -2.185", "Si 1.099 -0.656 -1.988", "Si -1.035 0.266 -2.299", "Si -2.163 -0.438 -0.355", "Si -2.746 -2.655 -0.876", "Si -0.691 -3.750 -0.587", "Si -0.142 -2.750 1.465", "Si -0.467 -0.249 1.302", "H -0.728 -0.251 2.775", "Si 1.621 -0.045 0.230", "O -0.675 1.674 1.330", "O 1.027 2.813 2.901", "O 0.078 3.598 -0.370", "O 2.004 4.212 1.183", "H 0.422 -3.319 -3.576", "H 2.164 -3.653 -1.969", "H 2.103 -0.163 -2.976", "H -1.683 -0.225 -3.550", "H -0.962 1.752 -2.401", "H -3.352 0.432 -0.104", "H -3.745 -3.217 0.080", "H -3.343 -2.751 -2.239", "H -0.821 -5.237 -0.678", "H -1.115 -3.351 2.445", "H 1.189 -3.273 1.928", "H 2.237 1.315 0.206", "H 2.649 -0.965 0.792", "H -0.253 2.822 0.171", "H -1.555 1.930 1.650", "H 0.328 2.317 2.333", "H 1.636 2.139 3.243", "H 1.307 4.021 0.447", "H 0.288 3.241 -1.247", "H 2.853 3.855 0.871", "H 1.625 3.549 2.046"], "intermediate 1": ["Si 0.854 -2.989 -2.183", "Si 1.105 -0.660 -1.983", "Si -1.027 0.265 -2.308", "Si -2.168 -0.437 -0.371", "Si -2.743 -2.657 -0.889", "Si -0.689 -3.750 -0.588", "Si -0.145 -2.733 1.456", "Si -0.484 -0.219 1.294", "H -0.753 -0.248 2.766", "Si 1.611 -0.030 0.234", "O -0.700 1.677 1.331", "O 1.067 2.797 2.971", "O 0.065 3.588 -0.309", "O 2.000 4.189 1.117", "H 0.436 -3.321 -3.577", "H 2.170 -3.657 -1.962", "H 2.114 -0.166 -2.967", "H -1.667 -0.216 -3.566", "H -0.946 1.752 -2.401", "H -3.363 0.431 -0.137", "H -3.746 -3.218 0.063", "H -3.336 -2.757 -2.254", "H -0.819 -5.237 -0.677", "H -1.120 -3.329 2.438", "H 1.184 -3.259 1.927", "H 2.234 1.327 0.194", "H 2.635 -0.944 0.814", "H -0.277 2.805 0.230", "H -1.573 1.933 1.671", "H 0.374 2.322 2.415", "H 1.658 2.104 3.307", "H 1.224 3.968 0.410", "H 0.274 3.242 -1.191", "H 2.831 3.817 0.771", "H 1.717 3.610 1.956"], "saddle 2": ["Si 3.655 -0.737 0.237", "Si 1.771 -1.991 0.874", "Si 0.915 -1.125 2.880", "Si 0.284 1.043 2.217", "Si 2.293 2.259 2.114", "Si 3.108 1.538 0.035", "Si 1.152 1.835 -1.239", "Si -0.611 0.705 0.038", "H -1.950 0.000 0.903", "Si 0.030 -1.479 -0.622", "O -3.535 -1.461 -2.297", "O -3.816 -1.052 0.166", "O -2.246 0.690 -3.265", "O -1.807 1.672 -0.733", "H 4.752 -0.919 1.231", "H 4.162 -1.256 -1.066", "H 2.121 -3.440 0.946", "H -0.259 -1.933 3.318", "H 1.901 -1.132 3.998", "H -0.710 1.638 3.158", "H 2.047 3.730 2.083", "H 3.199 1.983 3.265", "H 4.312 2.297 -0.418", "H 0.999 3.322 -1.374", "H 1.370 1.343 -2.637", "H 0.519 -1.547 -2.030", "H -1.054 -2.496 -0.492", "H -3.685 -1.243 -0.865", "H -2.993 -2.251 -2.451", "H -2.910 -0.544 0.536", "H -3.866 -1.912 0.622", "H -1.382 0.486 -3.656", "H -3.027 -0.702 -2.702", "H -2.698 1.538 -0.363", "H -2.039 1.140 -2.410"], "the products' complex": ["Si 2.339 2.966 -1.592", "Si 2.630 0.650 -1.891", "Si 2.837 -0.365 0.217", "Si 0.702 0.048 1.114", "Si 0.805 2.272 1.873", "Si 0.540 3.437 -0.150", "Si -1.394 2.374 -0.958", "Si -0.771 0.114 -0.761", "H 1.184 -4.271 -0.715", "Si 0.615 -0.323 -2.617", "O -2.118 -0.858 -0.592", "O -3.239 -0.408 1.923", "O -2.199 -2.837 2.709", "O -1.645 -3.379 0.087", "H 2.092 3.614 -2.911", "H 3.590 3.550 -1.031", "H 3.778 0.392 -2.805", "H 3.104 -1.820 0.058", "H 3.924 0.220 1.050", "H 0.288 -0.928 2.159", "H 2.078 2.579 2.579", "H -0.326 2.598 2.786", "H 0.382 4.910 0.014", "H -2.552 2.693 -0.077", "H -1.746 2.751 -2.354", "H 0.814 -1.784 -2.829", "H 0.091 0.267 -3.879", "H -2.888 -3.403 3.088", "H -1.941 -1.829 -0.409", "H -2.978 -0.506 0.979", "H -4.204 -0.330 1.913", "H 1.347 -3.545 -0.549", "H -2.644 -1.972 2.527", "H -1.791 -3.286 1.063", "H -0.705 -3.594 -0.017"]}, "run_times": ["search by a learned potential (OrbMol-v2) plus a model of solvation (35 atoms): 994 s on 32 vCPUs (AMD EPYC).", "convergence of saddles, with the descents to their ends, by B3LYP-D4 in C-PCM water, in PySCF, 3 runs (35 atoms): 1,704 to 1,977 s each on 16 vCPUs (AMD EPYC, Intel Xeon).", "relaxation of the lowest candidates by B3LYP-D4 in C-PCM water, in PySCF, 6 runs (23 to 35 atoms): 46 to 1,130 s each on 16 vCPUs (AMD EPYC, Intel Xeon).", "vibrations by B3LYP-D4 in C-PCM water, in PySCF, 12 runs (23 to 35 atoms): 396 to 1,390 s each on 32 vCPUs (AMD EPYC, Intel Xeon).", "search by a learned potential (OrbMol-v2) plus a model of solvation, 3 runs (12 to 24 atoms): 33 to 287 s each on 16 vCPUs (AMD EPYC).", "relaxation of the lowest candidates by B3LYP-D4 in C-PCM water, in PySCF, 3 runs (2 to 12 atoms): 12 to 133 s each on 4 vCPUs (AMD EPYC).", "vibrations by B3LYP-D4 in C-PCM water, in PySCF, 3 runs (2 to 12 atoms): 4 to 235 s each on 4 vCPUs (AMD EPYC, Intel Xeon).", "search by a learned potential (OrbMol-v2) plus a model of solvation, 2 runs (2 to 3 atoms): 10 to 13 s each on 4 vCPUs (AMD EPYC).", "def2-TZVPD single points in PySCF, in four functionals in SMD water, and in ωB97M-V also in C-PCM and a vacuum, 5 runs (35 atoms): 1,246 to 1,573 s each on 8 vCPUs (AMD EPYC, Intel Xeon).", "def2-TZVPD single points in PySCF, in four functionals in SMD water, and in ωB97M-V also in C-PCM and a vacuum, 5 runs (2 to 24 atoms): 5 to 795 s each on 4 vCPUs (AMD EPYC)."]}